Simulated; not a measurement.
{"formula": "La3AlC", "space_group": "Pm-3m", "property": "surface energy and work function", "of": {"face": "(1 0 0)", "terminations": ["La2C, with LaAl at 2.61 Å beneath it as cut", "LaAl, with La2C at 2.61 Å beneath it as cut"]}, "method": {"name": "r²SCAN on a slab", "program": "dft", "known_error": "In our r²SCAN tests, work functions were 0.2 eV too low on average and up to 0.7 (37 faces of 16 crystals), and five elements' mean surface energies within 21% of measurement; compounds' are untested."}, "notes": ["The surface stress is rough: in our test on one face of a metal, it went from 0.8 to 1.9 N/m with the mesh and the thickness.", "The cut breaks 14.7 La–Al (3.69 Å), 14.7 La–La (3.69 Å) and 3.7 La–C (2.61 Å) bonds per nm², for the two new faces together.", "The slab's two sides differ, so its energy and stress are their means, and any pair of numbers is in the order of the terminations.", "The slab is bare and stoichiometric. A learned potential (PET-OMat) chose its cut and starting positions, from which r²SCAN relaxed it, with its middle held. A reconstruction may have been missed, and no other thickness was tried."], "structure": {"cell": {"a": 5.219}, "sites": [["La", "3c", 0, 0.5, 0.5], ["Al", "1a", 0, 0, 0], ["C", "1b", 0.5, 0.5, 0.5]], "relaxed_in": "r²SCAN", "starting_structure": "a calculated one from the Materials Project", "slab": {"atoms": 15, "thickness_A": 15.7, "surface_cell": {"a": 5.22, "b": 5.22, "gamma": 90.0}}}, "values": {"mean_surface_energy_J_per_m2": 0.72, "work_function_eV": [2.78, 2.76], "mean_tensile_surface_stress_averaged_over_directions_N_per_m": 1.2, "outer_atoms_move_out_from_slab_middle_A": [{"La": 0.07, "C": -0.13}, {"La": -0.06, "Al": -0.54}]}, "ground_state": {"method": "r²SCAN", "program": "dft", "energy_above_hull_meV_per_atom": 37, "magnetic_order": "none"}, "run_times": {"this_property": ["The learned potential PET-OMat, first guess at the structure, which DFT may not use (5 atoms): 10 s on 4 vCPUs (AMD EPYC).", "The learned potential PET-OMat, screening and relaxations of candidate slabs, 3 runs (at most 112 atoms): from 52 s (1 face) to 3.6 min (7 faces) on 16 vCPUs (AMD EPYC), summing to 5.7 min.", "r²SCAN relaxation in a fixed cell, 4 runs (cell with vacuum): from 23 s (15 atoms, 49 k-points, 6 steps) to 3.1 min (50 atoms, 15 k-points, 11 steps) on 16 vCPUs (AMD EPYC), summing to 4.7 min.", "r²SCAN single point, 4 runs: from 17 s (5 atoms, 1,573 k-points) to 57 s (15 atoms, 121 k-points, cell with vacuum) on 4 vCPUs (AMD EPYC), summing to 2.7 min.", "r²SCAN single point, 4 runs: from 30 s (25 atoms, 64 k-points, cell with vacuum) to 2.5 min (50 atoms, 40 k-points, cell with vacuum) on 16 vCPUs (AMD EPYC), summing to 4.4 min.", "Together these used 4.1 vCPU-hours.", "These runs were for 4 cuts of its faces together."]}}